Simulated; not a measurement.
{"formula": "LiHgInF6", "space_group": "P4_2nm", "property": "relaxed structure and formation energy", "method": {"name": "r²SCAN", "program": "dft", "known_error": "On oxides and halides in our tests, it missed measured formation enthalpies by 0.07 eV per atom and volumes by 1% on average. Its competing phases and elements may have used any of our builds. Put on one zero, their energies agreed within 0.13 meV per atom in nine of ten, but about one magnetic run in fifty ended in another state."}, "notes": ["A learned potential took the relaxation's first steps, and DFT finished it. No distortion of lower symmetry was looked for, except any that an order of spins or orbitals brings, so the crystal may be unstable against one.", "The values with spin–orbit coupling rest on a further run, with no atom moved. All the others leave it out.", "The hull is built from a list of measured and predicted phases of these elements, in the same method. Most of those were relaxed by a learned potential and then loosely by DFT, which in a few left the potential's cell as it was.", "A label such as F1 counts that element's sites, in the structure's order.", "Our list of phases has no other structure of this formula, so none was compared.", "The gap of a halide in r²SCAN is typically 25 to 35% too narrow, by our tests.", "With spin–orbit coupling a gap in r²SCAN is usually too narrow, so it needn't be nearer the real one than the gap without."], "values": {"formation_energy_eV_per_atom": -2.466, "energy_above_hull_meV_per_atom": 40, "cohesive_energy_eV_per_atom": 3.55, "band_gap_eV": 3.0, "gap_is_direct": false, "least_direct_gap_eV": 3.43, "density_g_per_cm3": 5.88, "volume_Å3_per_atom": 13.69, "magnetic_order": "none", "formation_energy_with_spin_orbit_eV_per_atom": -2.458, "band_gap_with_spin_orbit_eV": 2.88, "least_direct_gap_with_spin_orbit_eV": 3.24, "dimensions_of_bonding": 3, "is_polar": true, "nearest_neighbours_Å": {"Li–F": 2.06, "In–F": 2.08, "Hg–F": 2.25}, "neighbours": {"Li": "6 F (2 at 2.06, 2 at 2.07 and 2 at 2.13 Å) [LiF₆ octahedron, angles 73 to 100°]", "Hg": "6 F (2 at 2.25, 2 at 2.31 and 2 at 2.33 Å) [HgF₆ octahedron, angles 76 to 103°]", "In": "6 F (2 at 2.08 and 4 at 2.09 Å) [InF₆ octahedron, angles 74 to 99°]", "F1": "1 In at 2.09 Å, 1 Li at 2.13 Å and 1 Hg at 2.25 Å", "F2": "1 Li at 2.07 Å, 1 In at 2.08 Å and 1 Hg at 2.31 Å", "F3": "1 Li at 2.06 Å, 1 In at 2.09 Å and 1 Hg at 2.33 Å"}, "shortest_distances_of_other_pairs_Å": {"Li–Hg": 3.31, "Hg–In": 3.33, "Li–In": 3.39}, "lowest_mixture_of_other_formulas": [{"formula": "LiInF4", "space_group": "I4_1/a", "share_of_atoms": 0.667, "formation_energy_eV_per_atom": -2.953, "structure_is_from": "our own calculations"}, {"formula": "HgF2", "space_group": "Fm-3m", "share_of_atoms": 0.333, "formation_energy_eV_per_atom": -1.614, "structure_is_from": "the Materials Project"}], "energy_above_that_mixture_meV_per_atom": 40}, "structure": {"cell": {"a": 4.957, "c": 10.029}, "sites": [["Li", "2a", 0, 0, 0], ["Hg", "2a", 0, 0, 0.3302], ["In", "2a", 0, 0, 0.6624], ["F", "4c", 0.1798, 0.1798, 0.8291], ["F", "4c", 0.2037, 0.2037, 0.149], ["F", "4c", 0.2066, 0.2066, 0.5128]], "relaxed_in": "r²SCAN", "before_relaxation": {"source": "a calculated one from the Alexandria database", "space_group": "P4_2nm", "cell": {"a": 5.055, "c": 10.184}, "sites": [["Li", "2a", 0, 0, 0], ["Hg", "2a", 0, 0, 0.3303], ["In", "2a", 0, 0, 0.6631], ["F", "4c", 0.1792, 0.1792, 0.8294], ["F", "4c", 0.2044, 0.2044, 0.1503], ["F", "4c", 0.2046, 0.2046, 0.5131]]}}, "notes_on_the_results": {"notes": ["Through its 6 F, Li shares edges with 1 Hg and 1 In, and corners with 4 Hg and 4 In. Through its 6 F, Hg shares edges with 1 Li and 1 In, and corners with 4 Li and 4 In. Through its 6 F, In shares edges with 1 Li and 1 Hg, and corners with 4 Li and 4 Hg.", "The formation energy is relative to bcc Li, solid Hg, tetragonal In and F₂ molecules.", "No moments survive from a start with parallel spins.", "The band gap is indirect, from R to Γ. The least direct gap lies at Γ."]}, "run_times": {"relaxation_and_ground_state": ["The learned potential PET-MAD, first guess at the structure, which DFT may not use (18 atoms): 12 s on 4 vCPUs (AMD EPYC).", "r²SCAN single point, 3 runs (18 atoms): from 15 s (32 k-points) to 40 s (192 k-points) on 4 vCPUs (Intel Xeon), summing to 89 s.", "r²SCAN relaxation (18 atoms, 75 k-points, 6 steps): 5 s on 16 vCPUs (AMD EPYC).", "r²SCAN single point with band energies (18 atoms, 75 k-points, bands at 47 k-points): 6 s on 16 vCPUs (AMD EPYC).", "r²SCAN single point with band energies, 3 runs (18 atoms, 75 k-points): from 22 s (bands at 5 k-points) to 31 s (bands at 24 k-points) on 4 vCPUs (Intel Xeon), summing to 81 s.", "r²SCAN+SOC single point with band energies, 2 runs (18 atoms, 32 k-points): 9 s (bands at 12 k-points) and 17 s (with a search for the band edges over many further k-points) on 16 vCPUs.", "Together these used 22 vCPU-minutes."]}}